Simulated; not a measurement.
{"formula": "Sc8Rh", "space_group": "I4/mmm", "property": "electric field gradients and quadrupole couplings", "method": {"name": "r²SCAN", "program": "dft", "known_error": "In our tests on 74 crystals, none a known magnet or with a U, 83 quadrupole couplings lay typically 10% from the measured ones, but small ones can be far off, and in four salts with nearly degenerate d orbitals Fe's Mössbauer splittings were mostly 1.6 to 3 times too large."}, "notes": ["The gradients are for atoms at rest. Vzz is the tensor's principal value of largest size. A coupling is the size of eQVzz/h, for the isotope's tabulated quadrupole moment Q (Stone, IAEA, INDC(NDS)-0833, 2021). A site's number counts its element's sites in the structure's order.", "The gradients are those of the magnetic state, whose order, uneven filling of the orbitals or slight distortion can give a site a gradient or an asymmetry that the structure's symmetry forbids. Where it makes a site's atoms differ, the largest is given. An NQR line leaves out the hyperfine field of that order, which would split it."], "caution": "Some of these results are doubtful; see the notes after them.", "structure": {"cell": {"a": 10.81, "c": 3.534}, "sites": [["Sc", "8h", 0.3544, 0.3544, 0], ["Sc", "8i", 0.3369, 0, 0], ["Rh", "2a", 0, 0, 0]], "relaxed_in": "r²SCAN", "starting_structure": "a calculated one from the Alexandria database"}, "values": {"sites": {"Sc1": {"Vzz_1e21_V_per_m2": -2.04, "asymmetry": 0.23, "Vzz_axis": "at right angles to c", "isotope": "45Sc", "quadrupole_coupling_size_MHz": 10.9, "highest_NQR_line_MHz": 2.32}, "Sc2": {"Vzz_1e21_V_per_m2": 2.13, "asymmetry": 0.89, "Vzz_axis": "at right angles to c", "isotope": "45Sc", "quadrupole_coupling_size_MHz": 11.3, "highest_NQR_line_MHz": 2.22}, "Rh": {"Vzz_1e21_V_per_m2": 6.88, "asymmetry": 0.0}}}, "ground_state": {"method": "r²SCAN", "program": "dft", "energy_above_hull_meV_per_atom": 120, "magnetic_order": "ferrimagnetic", "kind_of_order_is_decided_in_this_method": false}, "notes_on_the_results": {"notes": ["At Rh, a coarser mesh of k-points may change the gradient by up to a quarter, or by 0.04 × 10²¹ V/m² where it is small.", "Where the asymmetry is near 1, Vzz's sign and axis say little.", "The remaining notes are on the crystal's structure and ground state.", "The magnetic order is undecided, since the lowest states are too close to rank with confidence. DFT often gives a metal weak moments that the real one lacks, so this one's may not be real."]}, "run_times": {"this_property": ["r²SCAN single point with electric field gradients, 2 runs (9 atoms, spin-polarised): 46 s (1,029 k-points) and 65 s (2,187 k-points) on 16 vCPUs."]}}